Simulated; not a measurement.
{"material": "Pm-3m TbMg(110) on Pm-3m Sc₃InN(110)", "family": "joints between two conductors", "design": {"substrate": "Sc3InN", "film": "TbMg", "fit": 1}, "method": "One abrupt interface between two stoichiometric slabs in vacuum, at 0 K, with the film strained to the substrate. Indices are on the axes of each space group's standard setting. Each crystal was relaxed beforehand in r²SCAN+rVV10 in VASP. The learned potential PET-MAD ranked its faces and endings, and with D3 chose the arrangement, and but for magnetic metals and some other magnets set the film's thinning and inner displacements and each slab's far face, which DFT holds as they are. r²SCAN+rVV10 in our DFT code (PAW, 480 eV, dipole correction) relaxed up to 6 Å on each side of the interface, and the same atoms of each slab alone, for up to three pairs of endings. The values are those of the pair with the highest work of separation less the cost of its two cuts, which is the potential's less what the bare slabs gain in DFT.", "check_against_measurements": {"summary": "The works were compared with published values for 30 pairs. The 6 pairs of solid elements, whose values rest on estimated surface energies, were 0.27 J/m² off (root mean square), but the 24 of a metal on a carbide, nitride or boride, mostly measured as liquid drops and then raised by 28% (the median by which the solid metals' calculated surface energies exceed their liquids' measured surface tensions), were 1.3 J/m² too high on average, and their differences hardly beat predicting none (1.15 against 1.26 J/m²). The work functions of 41 faces, nearly all of elements, were 0.31 eV off, and 0.11 eV too low on average. Works between other compounds, and the distance, are unchecked. About a fifth of the library was added after this comparison: most of its magnets, ordered alloys and semimetals, every crystal of over 24 atoms, and those with Pr, Nd or a noble gas.", "properties": {"work of separation": {"bar": "missed, with an error in a change of 1.18 J/m², against a bar of 0.45 and 1.44 for predicting no change", "least_change_taken_as_resolved": "1.45 J/m²"}, "contact potential": {"bar": "missed, with an error in a change of 0.41 eV, against a bar of 0.30 and 0.82 for predicting no change", "least_change_taken_as_resolved": "0.45 eV"}}}, "known_limit": "Where our DFT code holds a lanthanide's 4f shell in the core, it uses pslibrary's PAW files with an added f projector. That projector was set by agreement with VASP, so a repeat in VASP isn't wholly independent.", "warnings": ["The 4f electrons of Tb are held in the core, as for a trivalent atom, by pslibrary's PAW files with an added f projector that was set by agreement with VASP.", "Nothing tests how far the two crystals would react in time, or whether this interface could be grown. Other faces, endings or oxygen contents can give very different values."], "caution": "Some of these results are doubtful; see the notes after them.", "substrate": {"formula": "Sc3InN", "space_group": "Pm-3m", "lattice_lengths_A": [4.453, 4.453, 4.453], "face": "(110)", "cells_in_the_ending": 1, "outer_planes_before_relaxing": "Sc, ScInN at 1.6 Å (the cut goes through a plane of Sc₂, and leaves it partly filled, with Sc)", "on_the_relaxed_bare_face": "each element's outermost atom lies at a depth of 0.0 Å for Sc, 1.4 Å for N and 1.4 Å for In", "bare_work_function_eV": 2.88}, "film": {"formula": "TbMg", "space_group": "Pm-3m", "lattice_lengths_A": [3.788, 3.788, 3.788], "face": "(110)", "cells_in_the_ending": 1, "outer_planes_before_relaxing": "TbMg, TbMg at 2.7 Å", "on_the_relaxed_bare_face": "each element's outermost atom lies at a depth of 0.0 Å for Mg and 0.3 Å for Tb", "note": "The lattice lengths are the unstrained crystal's, and the bare levels the strained film's.", "bare_work_function_eV": 3.64}, "fit": "4 cells of TbMg(110) on 3 of Sc₃InN(110), with [001] along [1-11], in 84.1 Å² and 100 atoms; the film is strained by +1.8% and +1.8% in the plane and −0.7% along its normal", "values": {"work_of_separation_J_per_m2": 1.68, "shortest_distance_across_A": 2.5, "contact_potential_eV": 0.76}, "standard_errors": {}, "definitions": {"work_of_separation_J_per_m2": "The energy to part the interface into two relaxed slabs, with the film still strained.", "shortest_distance_across_A": "The shortest distance between an atom of the substrate and one of the film.", "contact_potential_eV": "The film's work function less the substrate's, on the bare faces that join."}, "search": ["the learned potential PET-MAD, with D3's dispersion, relaxed 32 placings, and has a work of separation of 1.61 J/m² for this one", "Sc₃InN ends, before relaxing and in one cell of its face, in Sc, ScInN at 1.6 Å (the cut goes through a plane of Sc₂, and leaves it partly filled, with Sc)", "TbMg ends, before relaxing and in one cell of its face, in TbMg, TbMg at 2.7 Å", "the potential has no spin, and was given Y in place of Tb"], "other_endings": [], "bonding": "shortest distance across 2.50 Å (Tb–N, the film's atom first); contacts within 1.17 times their covalent radii and 0.7 Å of both atoms' shortest: Tb–N 1.2 per nm² at 2.50 Å, Mg–Sc 8.3 per nm² at 2.81–3.56 Å, Tb–Sc 4.8 per nm² at 2.88–3.63 Å, Mg–In 1.2 per nm² at 3.26 Å, Tb–In 1.2 per nm² at 3.40 Å", "structure": {"cell_A": [[4.453, 6.298, 0.0], [-8.906, 6.298, 0.0], [0.0, 0.0, 38.4]], "symbols": "Sc Sc In N Sc Sc Sc In N Sc Sc Sc In N Sc Sc Sc In N Sc Sc Sc In N Sc Sc Sc In N Sc Sc Sc In N Sc Sc Sc In N Sc Sc Sc In N Sc Sc Sc In N Sc Sc Sc In N Sc Sc Sc In N Sc Tb Mg Tb Mg Tb Mg Tb Mg Tb Mg Tb Mg Tb Mg Tb Mg Tb Mg Tb Mg Tb Mg Tb Mg Tb Mg Tb Mg Tb Mg Tb Mg Tb Mg Tb Mg Tb Mg Tb Mg", "substrate_atoms": 60, "positions_from_the_learned_potential_A": [[-2.23, 8.0, 6.87], [-4.46, 6.15, 8.03], [-4.46, 9.31, 8.22], [-2.23, 6.37, 8.15], [-2.23, 10.89, 9.53], [-2.23, 7.77, 9.82], [-4.46, 9.44, 11.28], [-4.45, 6.25, 11.26], [-2.23, 9.43, 11.28], [-2.23, 7.87, 12.84], [-2.23, 11.02, 12.84], [-4.45, 6.28, 14.44], [-4.45, 9.39, 14.38], [-2.23, 6.28, 14.41], [-2.2, 10.88, 15.91], [-2.2, 7.76, 16.14], [-4.5, 9.31, 17.5], [-4.44, 6.19, 17.68], [-2.27, 9.39, 17.57], [-2.44, 11.15, 18.82], [-6.68, 8.0, 6.87], [-4.46, 12.45, 8.03], [-0.0, 3.01, 8.22], [-6.68, 6.37, 8.15], [2.23, 4.6, 9.53], [-6.68, 7.77, 9.82], [-0.0, 3.15, 11.28], [-4.45, 12.54, 11.26], [-6.68, 9.43, 11.28], [-6.68, 7.87, 12.84], [2.23, 4.72, 12.84], [-4.46, 12.57, 14.39], [-0.01, 3.1, 14.39], [-6.67, 6.25, 14.4], [2.17, 4.65, 15.83], [-6.69, 7.74, 16.07], [0.06, 2.93, 17.75], [-4.5, 12.52, 17.38], [2.23, 3.18, 17.35], [2.36, 4.7, 18.79], [-2.23, 1.7, 6.87], [-0.0, 6.15, 8.03], [-0.0, 9.31, 8.22], [2.22, 6.37, 8.15], [-2.23, 4.6, 9.53], [2.23, 7.77, 9.82], [-0.0, 9.44, 11.28], [-0.0, 6.25, 11.26], [-2.23, 3.13, 11.28], [-2.23, 1.57, 12.84], [-2.23, 4.72, 12.84], [-0.01, 6.31, 14.39], [0.01, 9.41, 14.43], [2.21, 6.3, 14.37], [-2.19, 4.64, 15.91], [2.22, 7.8, 16.11], [0.01, 9.35, 17.79], [0.04, 6.24, 17.58], [-2.2, 3.21, 17.45], [-2.04, 4.68, 18.92], [1.03, 4.14, 31.36], [-4.53, 10.44, 31.53], [-5.65, 8.87, 28.88], [2.15, 5.72, 28.79], [1.03, 4.15, 26.18], [-4.54, 10.44, 26.18], [-5.78, 8.88, 23.54], [2.35, 5.93, 23.37], [0.88, 4.08, 21.21], [-4.38, 10.19, 20.95], [-3.42, 7.29, 31.36], [-0.07, 7.29, 31.53], [-1.2, 5.72, 28.88], [-2.31, 8.87, 28.79], [-3.43, 7.3, 26.18], [-0.09, 7.3, 26.18], [-1.17, 5.67, 23.39], [-2.49, 8.74, 23.24], [-2.43, 7.97, 19.66], [0.58, 7.31, 20.62], [-1.19, 0.99, 31.36], [-6.75, 7.29, 31.53], [-7.88, 5.72, 28.88], [-0.08, 2.57, 28.79], [-1.2, 1.0, 26.18], [-6.77, 7.3, 26.18], [-7.65, 5.7, 23.42], [-0.23, 2.41, 23.6], [-0.34, 0.77, 20.6], [-5.97, 7.68, 20.36], [-5.64, 4.14, 31.36], [-2.3, 4.14, 31.53], [-3.42, 2.57, 28.88], [-4.53, 5.72, 28.79], [-5.65, 4.15, 26.18], [-2.31, 4.15, 26.18], [0.79, 8.83, 23.68], [-4.37, 5.9, 23.66], [-5.0, 4.42, 21.07], [-2.05, 3.28, 21.34]], "relaxed_positions_A": [[-2.23, 8.0, 6.87], [-4.46, 6.15, 8.03], [-4.46, 9.31, 8.22], [-2.23, 6.37, 8.15], [-2.23, 10.89, 9.53], [-2.23, 7.77, 9.82], [-4.46, 9.44, 11.28], [-4.45, 6.25, 11.26], [-2.23, 9.43, 11.28], [-2.23, 7.87, 12.84], [-2.23, 11.02, 12.84], [-4.44, 6.29, 14.44], [-4.45, 9.41, 14.39], [-2.22, 6.28, 14.42], [-2.2, 10.92, 15.92], [-2.19, 7.78, 16.11], [-4.48, 9.35, 17.45], [-4.46, 6.21, 17.66], [-2.27, 9.42, 17.56], [-2.45, 11.15, 18.85], [-6.68, 8.0, 6.87], [-4.46, 12.45, 8.03], [-0.0, 3.01, 8.22], [-6.68, 6.37, 8.15], [2.23, 4.6, 9.53], [-6.68, 7.77, 9.82], [-0.0, 3.15, 11.28], [-4.45, 12.54, 11.26], [-6.68, 9.43, 11.28], [-6.68, 7.87, 12.84], [2.23, 4.72, 12.84], [-4.45, 12.58, 14.41], [-0.0, 3.12, 14.41], [-6.67, 6.26, 14.4], [2.18, 4.67, 15.88], [-6.69, 7.76, 16.07], [0.07, 2.98, 17.72], [-4.49, 12.55, 17.43], [2.24, 3.18, 17.39], [2.4, 4.68, 18.88], [-2.23, 1.7, 6.87], [-0.0, 6.15, 8.03], [-0.0, 9.31, 8.22], [2.22, 6.37, 8.15], [-2.23, 4.6, 9.53], [2.23, 7.77, 9.82], [-0.0, 9.44, 11.28], [-0.0, 6.25, 11.26], [-2.23, 3.13, 11.28], [-2.23, 1.57, 12.84], [-2.23, 4.72, 12.84], [-0.0, 6.3, 14.41], [0.01, 9.41, 14.43], [2.22, 6.3, 14.4], [-2.2, 4.66, 15.93], [2.22, 7.82, 16.1], [0.01, 9.37, 17.75], [0.05, 6.25, 17.63], [-2.19, 3.2, 17.47], [-2.08, 4.67, 18.95], [1.01, 4.12, 31.42], [-4.55, 10.42, 31.59], [-5.68, 8.84, 28.94], [2.12, 5.69, 28.85], [1.0, 4.12, 26.24], [-4.57, 10.42, 26.24], [-5.86, 8.82, 23.53], [2.36, 5.91, 23.4], [0.8, 4.14, 21.21], [-4.36, 10.2, 21.0], [-3.45, 7.26, 31.42], [-0.1, 7.27, 31.59], [-1.22, 5.69, 28.94], [-2.33, 8.84, 28.85], [-3.45, 7.27, 26.24], [-0.11, 7.27, 26.24], [-1.08, 5.7, 23.51], [-2.56, 8.69, 23.27], [-2.44, 8.0, 19.61], [0.56, 7.38, 20.65], [-1.22, 0.97, 31.42], [-6.78, 7.27, 31.59], [-7.9, 5.69, 28.94], [-0.11, 2.55, 28.85], [-1.23, 0.97, 26.24], [-6.79, 7.27, 26.24], [-7.66, 5.66, 23.49], [-0.28, 2.41, 23.64], [-0.41, 0.92, 20.67], [-6.05, 7.79, 20.19], [-5.67, 4.12, 31.42], [-2.33, 4.12, 31.59], [-3.45, 2.54, 28.94], [-4.56, 5.69, 28.85], [-5.68, 4.12, 26.24], [-2.34, 4.12, 26.24], [0.71, 8.8, 23.77], [-4.3, 5.85, 23.66], [-5.1, 4.41, 21.11], [-2.15, 3.47, 21.49]], "largest_force_eV_per_A": 0.021}, "notes_on_the_results": {"warnings": ["The joined cell has rearranged, moving an atom of Tb in TbMg by 1.8 Å, and another search could end elsewhere."]}, "run_times": ["structure search with the learned potential PET-MAD and D3 (100 atoms): 137 s on 16 vCPUs (AMD EPYC).", "r²SCAN+rVV10 relaxation of a slab in our DFT code, 3 runs (40 to 100 atoms): 26 to 259 s each on 16 vCPUs (AMD EPYC).", "r²SCAN+rVV10 single point of a slab in our DFT code, 3 runs (40 to 100 atoms): 31 to 298 s each on 16 vCPUs (AMD EPYC)."]}